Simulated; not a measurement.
{"formula": "CaAgScTe3", "space_group": "C2/m", "property": "band gap under pressure", "method": {"name": "r²SCAN+rVV10, from cells of slightly less and more volume with the shape and atoms relaxed, at 0 K", "program": "dft", "known_error": "In our tests of r²SCAN on nine mostly stiff crystals without moments, the gap's dE/d ln V was on average 1.0 eV from the measured one and its dE/dP 7 meV per GPa, though a soft crystal's error per GPa can be many times that."}, "notes": ["The slopes leave out spin–orbit coupling, which can change them.", "The remaining notes are on the crystal's structure and ground state.", "r²SCAN+rVV10 puts Cu's and Ag's filled d levels too high, so such a compound's gap is typically 0.6 to 1.1 eV too narrow, and can close.", "With spin–orbit coupling a gap in r²SCAN+rVV10 is usually too narrow, so it needn't be nearer the real one than the gap without."], "structure": {"cell": {"a": 18.925, "b": 4.193, "c": 8.724, "beta": 102.19}, "sites": [["Ag", "4i", 0.0408, 0, 0.7135], ["Ca", "4i", 0.3717, 0, 0.9283], ["Sc", "4i", 0.3357, 0, 0.4117], ["Te", "2a", 0, 0, 0], ["Te", "2d", 0, 0.5, 0.5], ["Te", "4i", 0.1748, 0, 0.3601], ["Te", "4i", 0.1883, 0, 0.8333]], "relaxed_in": "r²SCAN+rVV10", "starting_structure": "a calculated one from the Open Quantum Materials Database"}, "values": {"gap_slope_with_pressure_meV_per_GPa": -47.8, "gap_slope_with_log_volume_eV": 2.34, "least_direct_gap_slope_with_log_volume_eV": 1.76, "hydrostatic_bulk_modulus_GPa": 48.9}, "ground_state": {"method": "r²SCAN+rVV10", "program": "dft", "energy_above_hull_meV_per_atom": 63, "band_gap_eV": 0.31, "band_gap_with_spin_orbit_eV": 0.2, "magnetic_order": "none"}, "notes_on_the_results": {"notes": ["With 1% less and more volume (steps of 0.01 in ln V), and the shape and atoms relaxed, the pressure changes by +0.50 and −0.48 GPa, which is a bulk modulus of 48.9 GPa. Each 1% of volume changes a by 0.34%, b by 0.31% and c by 0.36%, and the angles too.", "The r²SCAN+rVV10 gap changes by −24 meV when squeezed and by +23 meV when stretched, so dE/d ln V is 2.34 eV and dE/dP is −47.8 meV per GPa.", "The least direct gap changes by −17 meV when squeezed and by +18 meV when stretched, so its dE/d ln V is 1.76 eV and its dE/dP is −36.0 meV per GPa."]}, "run_times": {"this_property": ["r²SCAN+rVV10 relaxation in a fixed cell, 7 runs (12 atoms, 135 k-points): from 8 s (1 step) to 47 s (3 steps) on 16 vCPUs, summing to 2.9 min.", "r²SCAN+rVV10 single point with band energies, 3 runs (12 atoms, 80 k-points, bands at 34 k-points): 9 to 16 s each on 16 vCPUs (Intel Xeon), summing to 40 s.", "Together these used 58 vCPU-minutes."]}}